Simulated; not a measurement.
{"formula": "MnScGaS4", "space_group": "Pnma", "property": "band gap and magnetic moments under pressure", "method": {"name": "r²SCAN, from cells of slightly less and more volume with the shape and atoms relaxed, at 0 K", "program": "dft", "known_error": "In our tests of r²SCAN on nine mostly stiff crystals without moments, the gap's dE/d ln V was on average 1.0 eV from the measured one and its dE/dP 7 meV per GPa, though a soft crystal's error per GPa can be many times that, and those tests say nothing of a magnet's slopes."}, "notes": ["The remaining notes are on the crystal's structure and ground state.", "r²SCAN can choose the wrong magnetic order, or give one to a crystal that really has none."], "caution": "The crystal's structure or ground state is in some doubt; see the notes after the results.", "values": {"gap_slope_with_pressure_meV_per_GPa": -42.0, "gap_slope_with_log_volume_eV": 2.98, "least_direct_gap_slope_with_log_volume_eV": 2.98, "log_moment_slope_with_log_volume": 0.14, "hydrostatic_bulk_modulus_GPa": 70.8}, "structure": {"cell": {"a": 12.832, "b": 7.389, "c": 6.089}, "sites": [["Mn", "4a", 0, 0, 0], ["Sc", "4c", 0.2336, 0.25, 0.5034], ["Ga", "4c", 0.4115, 0.25, 0.9247], ["S", "4c", 0.0706, 0.25, 0.7434], ["S", "4c", 0.4098, 0.25, 0.2905], ["S", "8d", 0.1687, 0.5113, 0.2519]], "relaxed_in": "r²SCAN", "starting_structure": "a calculated one from the Materials Project"}, "ground_state": {"method": "r²SCAN", "program": "dft", "energy_above_hull_meV_per_atom": 21, "band_gap_eV": 1.26, "magnetic_order": "antiferromagnetic"}, "notes_on_the_results": {"notes": ["With 2% less and more volume (steps of 0.02 in ln V), and the shape and atoms relaxed, in the same magnetic order, the pressure changes by +1.47 and −1.36 GPa, which is a bulk modulus of 70.8 GPa. Each 1% of volume changes a by 0.39%, b by 0.38% and c by 0.23%.", "The r²SCAN gap changes by −61 meV when squeezed and by +58 meV when stretched, so dE/d ln V is 2.98 eV and dE/dP is −42.0 meV per GPa.", "The gap stays direct, so the least direct gap has nearly the same slope.", "The integral of the spin density's size, which is 0.69 μB per atom, changes by −0.29% when squeezed and by +0.27% when stretched, so d ln m/d ln V is 0.14.", "The remaining notes are on the crystal's structure and ground state.", "Without a U, the gap in r²SCAN of a compound with moments on an open d shell can be several times too narrow."]}, "run_times": {"this_property": ["r²SCAN relaxation in a fixed cell, 6 runs (28 atoms, 90 k-points, spin-polarised): from 25 s (1 step) to 2.9 min (4 steps) on 16 vCPUs, summing to 9.2 min.", "r²SCAN single point with band energies, 3 runs (28 atoms, 90 k-points, bands at 38 k-points, spin-polarised): 32 to 73 s each on 16 vCPUs (Intel Xeon), summing to 2.9 min.", "Together these used 3.2 vCPU-hours."]}}